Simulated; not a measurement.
{"material": "amorphous SiO₂/largely crystalline HfO₂ with an oxide layer of 75% Tc and 25% Ba", "family": "dipole layers between amorphous silica and largely crystalline hafnia", "design": {"dopant": "Tc", "codopant": "Ba", "share": 25}, "added_cations_1e14_per_cm2": {"Ba": 1.81, "Tc": 5.44}, "method": "Learned potentials made this structure. NEP89 quenched the two films, and PET-MAD relaxed them, and then, with every mass set to 25 u, melted the middle of the stack at 5000 K, held it at 3200 K for 4.5 ps, cooled it to 1400 K in 9 ps and then to 100 K, and relaxed it. r²SCAN at 500 eV (PAW, Γ point, dipole correction) then relaxed it for up to 12 steps, towards 0.12 eV/Å. Atoms tagged 0 stayed where the potentials put them, and those tagged 2 moved as one body. The undoped stacks' and crystalline oxides' values were calculated beforehand in the DFT code, with the same PAW files. A threshold shift is the vacuum step of a blank, which is the same stack with a layer of HfO₂, less this stack's. In trials with Tc alone, no chain of bonds joined the silica to the hafnia in 8 of 11 cells. The shift of such a cell is that of two separate faces with the oxide between them, and not of a bonded gate stack.", "check_against_measurements": "This method missed its check: for six elements, differences between mean shifts were 0.32 V off, where 0.25 was allowed and predicting no change gives 0.44. That supports a large change's direction, and not its size. The other quantities are unchecked. No measured shift was compared for Ba. No measured shift was compared for Tc.", "limits": "There is no silicon channel, gate metal or fixed charge, and the layer was put at the interface by hand. The potentials have no explicit long-range electrostatics. PET-MAD's energies favour large dipoles more than r²SCAN's do, so it probably exaggerates differences between layers. The slab's free faces can set its gap. The melt's height is fixed by an assumed volume for each oxide, which the added thickness mostly repeats.", "note": "This is one small glass. Its step scatters from glass to glass by 0.6 to 1.2 V, depending on the layer, so only the mean of many is a prediction. A state's shares are as the DFT code divides it among the atoms, and another division would give other shares.", "zero_of_the_shifts": "The blank only adds HfO₂ to HfO₂, which should shift nothing, yet its vacuum step lies 0.26 ± 0.05 V from that of the stack with no layer, for an unknown cause. So the zero of these shifts is unsure by about that much, and those from the blank were mostly more negative than the measured ones.", "r2SCAN": {"vacuum_step_hafnia_less_silica_eV": 0.03, "slab_gap_eV": 1.323, "highest_filled_state_shares": {"Si": 0.0, "O": 0.95, "Hf": 0.05, "Tc": 0.0, "Ba": 0.0}, "lowest_empty_state_shares": {"Si": 0.0, "O": 0.46, "Hf": 0.03, "Tc": 0.51, "Ba": 0.0}, "threshold_shift_V": -0.882, "largest_force_left_eV_per_angstrom": 1.494, "dopants": {"Ba": {"effective_coordination_number": 5.85, "oxygen_bond_angstrom": 2.721, "share_of_its_oxygens_on_Si": 0.15, "share_of_its_oxygens_on_Hf": 0.23}, "Tc": {"effective_coordination_number": 3.95, "oxygen_bond_angstrom": 1.723, "share_of_its_oxygens_on_Si": 0.0, "share_of_its_oxygens_on_Hf": 0.33}}, "Si_O_Si_bridges": 48, "oxygens_on_one_Si": 0, "O_O_bonds": 0}, "structure_from_the_learned_potentials": {"cell_angstrom": [10.5, 10.5, 32.0], "elements": "Si O Si O O O O O O Si O O O O Si Si O Si O Si O O O O Si O Si Si O O Si O O Si Si Si O O O Si O Si O O O Si Si Si Si O O O O O O O O O O O Si Si O O Si O O Si O O O O O O O Hf Hf O O Hf O O O Hf O O Hf O Hf O O Hf O Hf O O Hf Hf O O Hf O O Hf O O O O Hf Hf Hf O O O O O Hf O Hf O O O O O O O O Hf Hf O O O Hf Hf Hf O O O O O O Hf Hf O O Tc O O O O O Ba Ba O O O O O O Tc Tc O O O O Tc O O O O O Tc O O Tc", "tags": "0001010000110101000111100111100111110110010100100001100100011101111000111121211111212121212121111122121121212222111221222221121112212212122212221111111111111111111111111111111", "positions_angstrom": [[9.522, 5.212, 6.544], [1.116, 10.161, 7.755], [8.882, 2.516, 6.538], [3.116, 10.354, 11.767], [2.77, 6.05, 5.712], [8.238, 2.815, 12.576], [8.828, 3.955, 5.761], [6.67, 3.954, 9.11], [2.35, 8.626, 5.83], [1.227, 9.735, 6.165], [0.083, 7.287, 12.582], [8.72, 5.434, 12.612], [7.623, 1.512, 6.271], [4.313, 8.37, 10.133], [9.323, 7.994, 6.484], [3.378, 4.455, 9.262], [2.025, 3.406, 5.45], [4.542, 7.228, 8.995], [2.175, 1.933, 7.5], [2.495, 1.093, 10.905], [8.577, 1.101, 10.644], [0.965, 1.188, 10.118], [0.175, 3.593, 12.109], [5.944, 7.46, 8.176], [6.15, 8.318, 6.796], [2.511, 2.491, 11.8], [9.037, 6.979, 12.12], [10.138, 7.826, 9.601], [3.142, 0.75, 9.434], [8.635, 5.38, 7.912], [1.447, 2.0, 6.043], [7.214, 9.386, 10.528], [6.192, 2.088, 11.018], [6.895, 9.226, 12.12], [9.14, 4.026, 11.898], [1.665, 3.9, 11.545], [1.71, 0.561, 5.322], [4.288, 3.193, 9.658], [5.326, 8.92, 12.395], [3.375, 7.465, 6.28], [9.518, 6.581, 5.702], [7.513, 1.554, 11.784], [7.717, 8.217, 6.376], [4.255, 5.775, 9.66], [3.365, 7.484, 7.906], [2.111, 4.739, 6.426], [1.494, 6.953, 11.789], [8.258, 4.146, 8.887], [6.875, 0.624, 7.437], [3.033, 4.495, 7.721], [9.944, 7.774, 7.99], [5.926, 1.213, 16.432], [1.938, 4.216, 9.974], [5.924, 9.937, 6.889], [8.842, 2.826, 8.136], [9.833, 9.378, 9.991], [4.935, 7.755, 5.825], [0.576, 4.932, 6.924], [10.242, 9.147, 5.796], [1.079, 7.302, 10.204], [8.455, 10.201, 9.833], [5.787, 2.662, 9.547], [5.98, 1.523, 8.429], [9.028, 6.988, 10.481], [3.874, 8.895, 11.61], [8.931, 4.193, 10.329], [7.92, 8.052, 12.67], [1.67, 0.915, 8.653], [10.326, 1.927, 6.166], [8.086, 10.448, 8.282], [1.954, 5.41, 12.142], [2.77, 7.854, 12.205], [8.475, 5.285, 18.959], [9.934, 6.298, 20.946], [1.384, 4.588, 26.673], [2.889, 5.994, 19.008], [8.389, 6.033, 25.143], [5.838, 2.497, 13.993], [6.542, 1.11, 21.026], [10.192, 7.553, 22.474], [0.943, 1.701, 18.936], [1.397, 6.389, 23.055], [6.632, 2.197, 24.667], [10.208, 2.532, 22.587], [1.377, 2.144, 26.61], [8.486, 3.608, 22.656], [3.132, 3.44, 26.25], [3.142, 1.186, 20.985], [6.634, 3.447, 26.254], [1.379, 8.846, 22.841], [4.887, 9.838, 26.67], [1.386, 10.218, 21.428], [10.13, 7.44, 24.652], [3.05, 7.611, 22.554], [8.325, 1.048, 22.959], [1.414, 1.0, 23.05], [8.387, 10.254, 21.367], [4.895, 10.25, 21.375], [6.637, 10.167, 24.856], [8.39, 9.845, 26.668], [6.625, 2.454, 22.461], [3.137, 4.911, 24.858], [4.041, 4.454, 19.526], [6.654, 7.728, 22.552], [10.133, 10.166, 24.846], [3.608, 2.595, 15.8], [3.132, 2.19, 24.662], [3.081, 9.12, 20.996], [4.887, 0.781, 25.148], [10.137, 8.694, 26.236], [1.384, 0.778, 25.135], [10.125, 2.194, 24.656], [9.819, 7.48, 17.974], [4.688, 3.553, 22.466], [8.346, 6.27, 22.998], [8.385, 2.152, 26.619], [4.887, 6.029, 25.146], [6.328, 6.794, 16.73], [3.138, 8.692, 26.24], [6.647, 7.445, 24.661], [3.14, 7.438, 24.657], [3.139, 10.163, 24.849], [4.881, 4.59, 26.678], [9.6, 3.39, 20.373], [4.393, 8.755, 16.647], [1.386, 7.397, 26.605], [4.883, 1.035, 23.011], [3.033, 2.396, 22.589], [8.334, 5.139, 21.249], [8.396, 7.401, 26.618], [6.636, 4.917, 24.864], [6.658, 9.151, 21.017], [8.384, 0.785, 25.141], [1.386, 6.024, 25.139], [5.022, 5.118, 21.235], [4.88, 2.147, 26.623], [4.863, 8.785, 22.773], [4.892, 7.398, 26.616], [8.386, 4.595, 26.674], [10.135, 4.911, 24.854], [4.884, 6.263, 22.982], [6.642, 8.695, 26.246], [10.132, 3.441, 26.246], [1.388, 9.838, 26.66], [10.243, 1.121, 21.163], [4.861, 1.628, 15.119], [5.052, 5.776, 14.561], [6.08, 4.083, 16.505], [10.215, 10.146, 17.323], [0.81, 1.332, 15.506], [6.652, 6.373, 21.024], [3.924, 2.121, 18.471], [8.172, 2.811, 15.444], [7.241, 0.241, 12.736], [2.304, 8.017, 18.407], [9.573, 5.261, 16.459], [1.002, 5.3, 18.572], [1.408, 3.484, 22.298], [3.228, 6.366, 20.93], [9.796, 2.054, 19.226], [5.274, 5.593, 16.214], [9.297, 2.818, 17.767], [1.293, 9.093, 15.342], [10.18, 9.146, 20.98], [8.677, 0.726, 19.305], [3.912, 8.778, 18.244], [2.563, 0.016, 17.434], [4.674, 10.129, 19.1], [4.194, 0.243, 14.436], [8.43, 8.785, 22.77], [6.643, 3.866, 20.942], [9.842, 5.819, 18.048], [3.71, 5.684, 17.07], [4.7, 7.382, 18.924], [1.106, 10.397, 16.392]]}, "structure_after_r2SCAN": {"cell_angstrom": [10.5, 10.5, 32.0], "elements": "Si O Si O O O O O O Si O O O O Si Si O Si O Si O O O O Si O Si Si O O Si O O Si Si Si O O O Si O Si O O O Si Si Si Si O O O O O O O O O O O Si Si O O Si O O Si O O O O O O O Hf Hf O O Hf O O O Hf O O Hf O Hf O O Hf O Hf O O Hf Hf O O Hf O O Hf O O O O Hf Hf Hf O O O O O Hf O Hf O O O O O O O O Hf Hf O O O Hf Hf Hf O O O O O O Hf Hf O O Tc O O O O O Ba Ba O O O O O O Tc Tc O O O O Tc O O O O O Tc O O Tc", "tags": "0001010000110101000111100111100111110110010100100001100100011101111000111121211111212121212121111122121121212222111221222221121112212212122212221111111111111111111111111111111", "positions_angstrom": [[9.522, 5.212, 6.544], [1.116, 10.161, 7.755], [8.882, 2.516, 6.538], [3.063, 10.328, 11.736], [2.77, 6.05, 5.712], [8.162, 2.868, 12.547], [8.828, 3.955, 5.761], [6.67, 3.954, 9.11], [2.35, 8.626, 5.83], [1.227, 9.735, 6.165], [0.054, 7.301, 12.577], [8.701, 5.444, 12.623], [7.623, 1.512, 6.271], [4.308, 8.363, 10.132], [9.323, 7.994, 6.484], [3.377, 4.454, 9.262], [2.025, 3.406, 5.45], [4.542, 7.228, 8.995], [2.175, 1.933, 7.5], [2.461, 1.089, 10.909], [8.559, 1.113, 10.648], [0.946, 1.196, 10.104], [0.149, 3.575, 12.071], [5.944, 7.46, 8.176], [6.15, 8.318, 6.796], [2.489, 2.491, 11.789], [9.012, 7.002, 12.112], [10.118, 7.835, 9.603], [3.132, 0.756, 9.439], [8.635, 5.38, 7.912], [1.447, 2.0, 6.043], [7.197, 9.397, 10.535], [6.169, 2.082, 11.015], [6.864, 9.252, 12.129], [9.122, 4.019, 11.89], [1.641, 3.898, 11.539], [1.71, 0.561, 5.322], [4.284, 3.191, 9.642], [5.295, 8.927, 12.397], [3.375, 7.465, 6.28], [9.518, 6.581, 5.702], [7.496, 1.567, 11.792], [7.717, 8.217, 6.376], [4.256, 5.775, 9.656], [3.365, 7.484, 7.906], [2.111, 4.739, 6.426], [1.465, 6.955, 11.783], [8.258, 4.146, 8.887], [6.875, 0.624, 7.437], [3.033, 4.495, 7.721], [9.944, 7.774, 7.99], [4.988, 1.812, 16.572], [1.937, 4.219, 9.971], [5.924, 9.937, 6.889], [8.842, 2.826, 8.136], [9.815, 9.385, 9.995], [4.935, 7.755, 5.825], [0.576, 4.932, 6.924], [10.242, 9.147, 5.796], [1.054, 7.304, 10.202], [8.438, 10.212, 9.844], [5.783, 2.662, 9.548], [5.98, 1.523, 8.429], [9.003, 7.0, 10.478], [3.849, 8.891, 11.605], [8.929, 4.235, 10.324], [7.876, 8.047, 12.665], [1.67, 0.915, 8.653], [10.326, 1.927, 6.166], [8.086, 10.448, 8.282], [1.896, 5.411, 12.13], [2.747, 7.844, 12.194], [7.042, 6.037, 18.897], [8.527, 6.948, 20.618], [0.001, 5.214, 26.478], [1.7, 6.689, 18.766], [7.006, 6.659, 24.948], [5.544, 3.152, 14.131], [5.151, 1.74, 20.824], [8.825, 8.189, 22.276], [-0.474, 2.224, 18.723], [0.019, 7.027, 22.802], [5.249, 2.823, 24.472], [8.834, 3.156, 22.388], [-0.006, 2.77, 26.415], [7.101, 4.22, 22.484], [1.75, 4.066, 26.054], [1.797, 1.84, 20.765], [5.251, 4.073, 26.058], [-0.012, 9.488, 22.662], [3.504, 10.464, 26.474], [0.004, 10.848, 21.234], [8.748, 8.066, 24.457], [1.68, 8.262, 22.357], [6.93, 1.663, 22.761], [0.04, 1.634, 22.844], [6.999, 10.872, 21.175], [3.504, 10.892, 21.196], [5.254, 10.793, 24.661], [7.007, 10.471, 26.472], [5.24, 3.062, 22.284], [1.754, 5.537, 24.662], [2.709, 5.106, 19.327], [5.268, 8.366, 22.365], [8.751, 10.792, 24.651], [2.942, 3.179, 15.39], [1.749, 2.816, 24.467], [1.697, 9.773, 20.824], [3.504, 1.407, 24.952], [8.754, 9.32, 26.04], [0.002, 1.404, 24.94], [8.743, 2.82, 24.461], [8.371, 8.453, 18.366], [3.305, 4.178, 22.287], [7.026, 6.894, 22.778], [7.002, 2.778, 26.424], [3.504, 6.655, 24.951], [4.969, 7.551, 16.01], [1.755, 9.318, 26.045], [5.264, 8.071, 24.466], [1.758, 8.064, 24.462], [1.756, 10.789, 24.654], [3.498, 5.216, 26.482], [8.266, 3.998, 20.206], [3.28, 9.643, 16.354], [0.004, 8.023, 26.41], [3.504, 1.665, 22.82], [1.648, 3.022, 22.385], [6.926, 5.725, 21.071], [7.014, 8.027, 26.423], [5.253, 5.544, 24.669], [5.266, 9.771, 20.834], [7.002, 1.411, 24.946], [0.003, 6.65, 24.944], [3.651, 5.746, 21.081], [3.497, 2.773, 26.428], [3.482, 9.426, 22.597], [3.509, 8.024, 26.421], [7.003, 5.221, 26.479], [8.753, 5.537, 24.658], [3.488, 6.896, 22.803], [5.259, 9.321, 26.05], [8.749, 4.067, 26.05], [0.005, 10.464, 26.465], [8.849, 1.725, 20.971], [4.351, 2.259, 15.04], [3.781, 5.827, 14.28], [5.054, 4.84, 16.539], [9.162, 10.8, 16.517], [-0.647, 2.772, 15.393], [5.268, 6.991, 20.868], [2.888, 2.824, 18.197], [7.641, 4.26, 15.226], [7.193, 0.262, 12.729], [1.188, 8.806, 18.037], [8.48, 6.335, 16.786], [-0.214, 6.251, 18.699], [0.026, 4.116, 22.119], [2.045, 7.147, 20.649], [8.409, 2.643, 19.04], [4.069, 6.122, 15.926], [7.894, 3.453, 17.623], [0.293, 10.821, 14.342], [8.81, 9.744, 20.798], [7.307, 1.3, 19.102], [2.814, 9.434, 17.937], [1.323, 1.091, 16.83], [3.332, 10.8, 18.896], [3.936, 0.876, 14.19], [7.051, 9.41, 22.578], [5.264, 4.483, 20.767], [8.523, 6.805, 18.429], [2.514, 6.258, 16.812], [3.629, 8.036, 18.539], [-0.069, 11.651, 15.755]]}, "run_times": ["melt and quench of 2 cells with the learned potential PET-MAD, 64 runs (175 atoms): 2,248 to 10,662 s each on 4 vCPUs (AMD EPYC, Intel Xeon).", "r²SCAN relaxation, 127 runs (175 atoms): 218 to 2,602 s each on 16 vCPUs (AMD EPYC, Intel Xeon).", "HSE06 single point, 2 runs (175 atoms): 895 to 1,028 s each on 16 vCPUs (AMD EPYC)."]}